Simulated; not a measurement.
{"series": "A free film of α (corundum, R-3c) Al2O3 with (0001) faces, 8 layers of cations thick, at its crystal's own lattice, with n × (HF taken up) on each face of the cell", "what_changes": "the number n", "about": "These values are gathered from the members' own records, and the series may have further members that aren't given here. A pair of members is compared in the methods that have both. The methods disagree on it if two put it in opposite orders, each by more than any stated margin, and it's otherwise too close to tell if one is within that margin. Signs are counted likewise. A percentage is null where the mean size is within the margin. Agreement between methods doesn't show that they're right.", "quantities": [{"quantity": "the mean surface energy of its two faces, against free HF at 0 K, in J/m²", "methods_and_checks": ["Single points, in VASP unless another code is named, on r²SCAN+rVV10 structures that the learned potential PET-MAD searched, at 0 K with static nuclei. One-shot HSE06 is HSE06's energy and levels on r²SCAN+rVV10's orbitals, without self-consistency. It hasn't been checked against measurements. A search with twice the effort, from another seed, found a lower form, by over 0.02 J/m², in 3 of 34 films with an ending or moved ions that keep their phase. The largest gain was 0.09 J/m², or 8% of their mean surface energy. The records give the forms so found, but a film with no such start may have missed as much."], "members": [{"member": "n = 1", "r²SCAN+rVV10": 0.292, "r²SCAN": 0.116, "PBEsol": 0.207, "LDA": 0.196, "one-shot HSE06": 0.09}, {"member": "n = 2", "note": "The first empty level of the film lies so near the vacuum's that it may be a state of the vacuum.", "r²SCAN+rVV10": -0.792, "r²SCAN": -0.884, "PBEsol": -0.739, "LDA": -1.035, "one-shot HSE06": -0.742}], "agreement": {"margin": 0.02, "all methods": {"on_each_member's_sign": {"agree": 2, "disagree": 0}, "on_each_pair's_order": {"agree": 1, "disagree": 0}}, "r²SCAN against r²SCAN+rVV10": {"on_each_member's_sign": {"agree": 2, "disagree": 0}, "on_each_pair's_order": {"agree": 1, "disagree": 0}, "mean_difference": -0.134, "mean_absolute_difference_as_percent_of_the_mean_size": 24.7, "mean_absolute_difference_in_changes_between_members_as_percent_of_their_mean_size": 7.7}, "PBEsol against r²SCAN+rVV10": {"on_each_member's_sign": {"agree": 2, "disagree": 0}, "on_each_pair's_order": {"agree": 1, "disagree": 0}, "mean_difference": -0.016, "mean_absolute_difference_as_percent_of_the_mean_size": 12.7, "mean_absolute_difference_in_changes_between_members_as_percent_of_their_mean_size": 12.7}, "LDA against r²SCAN+rVV10": {"on_each_member's_sign": {"agree": 2, "disagree": 0}, "on_each_pair's_order": {"agree": 1, "disagree": 0}, "mean_difference": -0.169, "mean_absolute_difference_as_percent_of_the_mean_size": 31.3, "mean_absolute_difference_in_changes_between_members_as_percent_of_their_mean_size": 13.6}, "one-shot HSE06 against r²SCAN+rVV10": {"on_each_member's_sign": {"agree": 2, "disagree": 0}, "on_each_pair's_order": {"agree": 1, "disagree": 0}, "mean_difference": -0.076, "mean_absolute_difference_as_percent_of_the_mean_size": 23.2, "mean_absolute_difference_in_changes_between_members_as_percent_of_their_mean_size": 23.2}}}, {"quantity": "the film's energy over the compound's usual crystal, against free HF at 0 K, in meV per cation", "methods_and_checks": ["Single points, in VASP unless another code is named, on r²SCAN+rVV10 structures that the learned potential PET-MAD searched, at 0 K with static nuclei. One-shot HSE06 is HSE06's energy and levels on r²SCAN+rVV10's orbitals, without self-consistency. It hasn't been checked against measurements. A search with twice the effort, from another seed, found a lower form, by over 0.02 J/m², in 3 of 34 films with an ending or moved ions that keep their phase. The largest gain was 0.09 J/m², or 8% of their mean surface energy. The records give the forms so found, but a film with no such start may have missed as much."], "members": [{"member": "n = 1", "r²SCAN+rVV10": 44.4, "r²SCAN": 17.7, "PBEsol": 31.6, "LDA": 29.9, "one-shot HSE06": 13.7}, {"member": "n = 2", "note": "The first empty level of the film lies so near the vacuum's that it may be a state of the vacuum.", "r²SCAN+rVV10": -120.7, "r²SCAN": -134.7, "PBEsol": -112.7, "LDA": -157.8, "one-shot HSE06": -113.2}], "agreement": {"margin": 3.0, "all methods": {"on_each_member's_sign": {"agree": 2, "disagree": 0}, "on_each_pair's_order": {"agree": 1, "disagree": 0}}, "r²SCAN against r²SCAN+rVV10": {"on_each_member's_sign": {"agree": 2, "disagree": 0}, "on_each_pair's_order": {"agree": 1, "disagree": 0}, "mean_difference": -20.3, "mean_absolute_difference_as_percent_of_the_mean_size": 24.7, "mean_absolute_difference_in_changes_between_members_as_percent_of_their_mean_size": 7.7}, "PBEsol against r²SCAN+rVV10": {"on_each_member's_sign": {"agree": 2, "disagree": 0}, "on_each_pair's_order": {"agree": 1, "disagree": 0}, "mean_difference": -2.4, "mean_absolute_difference_as_percent_of_the_mean_size": 12.6, "mean_absolute_difference_in_changes_between_members_as_percent_of_their_mean_size": 12.6}, "LDA against r²SCAN+rVV10": {"on_each_member's_sign": {"agree": 2, "disagree": 0}, "on_each_pair's_order": {"agree": 1, "disagree": 0}, "mean_difference": -25.8, "mean_absolute_difference_as_percent_of_the_mean_size": 31.3, "mean_absolute_difference_in_changes_between_members_as_percent_of_their_mean_size": 13.7}, "one-shot HSE06 against r²SCAN+rVV10": {"on_each_member's_sign": {"agree": 2, "disagree": 0}, "on_each_pair's_order": {"agree": 1, "disagree": 0}, "mean_difference": -11.6, "mean_absolute_difference_as_percent_of_the_mean_size": 23.1, "mean_absolute_difference_in_changes_between_members_as_percent_of_their_mean_size": 23.1}}}, {"quantity": "the film's gap, in eV", "methods_and_checks": ["Single points, in VASP unless another code is named, on r²SCAN+rVV10 structures that the learned potential PET-MAD searched, at 0 K with static nuclei. One-shot HSE06 is HSE06's energy and levels on r²SCAN+rVV10's orbitals, without self-consistency. The crystals' ionisation energies in HSE06, one-shot or self-consistent, against 9 from photoemission on oxides and GaN: 7% off on average (our mark is 10%), and 3 are too large in size; the changes between them are 71% off (mark 50%), and 24 of 27 go the right way. This missed our marks. A search with twice the effort, from another seed, found a lower form, by over 0.02 J/m², in 3 of 34 films with an ending or moved ions that keep their phase. The largest gain was 0.09 J/m², or 8% of their mean surface energy. The records give the forms so found, but a film with no such start may have missed as much. With hydrogen on the faces, the levels depend on which of several nearly tied arrangements is lowest. In 33 of our first 94 watered films with several forms, those within 0.1 eV of each other differed by over 0.5 eV in the vacuum's step, and by up to 1.9 eV, or 30% of an ionisation energy. One-shot gaps are wider than self-consistent ones by 10% in TiO2, 32% in CeO2, and within 5% of them in our other compounds that had both."], "members": [{"member": "n = 1", "r²SCAN+rVV10": 6.33, "one-shot HSE06": 7.41}, {"member": "n = 2", "note": "The first empty level of the film lies so near the vacuum's that it may be a state of the vacuum.", "r²SCAN+rVV10": 5.3, "one-shot HSE06": 6.06}], "agreement": {"margin": 0.05, "one-shot HSE06 against r²SCAN+rVV10": {"on_each_member's_sign": {"agree": 2, "disagree": 0}, "on_each_pair's_order": {"agree": 1, "disagree": 0}, "mean_difference": 0.92, "mean_absolute_difference_as_percent_of_the_mean_size": 15.8, "mean_absolute_difference_in_changes_between_members_as_percent_of_their_mean_size": 31.1}}}, {"quantity": "the crystal's ionisation energy through the film's faces, as their mean, in eV", "methods_and_checks": ["Single points, in VASP unless another code is named, on r²SCAN+rVV10 structures that the learned potential PET-MAD searched, at 0 K with static nuclei. One-shot HSE06 is HSE06's energy and levels on r²SCAN+rVV10's orbitals, without self-consistency. The crystals' ionisation energies in HSE06, one-shot or self-consistent, against 9 from photoemission on oxides and GaN: 7% off on average (our mark is 10%), and 3 are too large in size; the changes between them are 71% off (mark 50%), and 24 of 27 go the right way. This missed our marks. A search with twice the effort, from another seed, found a lower form, by over 0.02 J/m², in 3 of 34 films with an ending or moved ions that keep their phase. The largest gain was 0.09 J/m², or 8% of their mean surface energy. The records give the forms so found, but a film with no such start may have missed as much. With hydrogen on the faces, the levels depend on which of several nearly tied arrangements is lowest. In 33 of our first 94 watered films with several forms, those within 0.1 eV of each other differed by over 0.5 eV in the vacuum's step, and by up to 1.9 eV, or 30% of an ionisation energy. One-shot gaps are wider than self-consistent ones by 10% in TiO2, 32% in CeO2, and within 5% of them in our other compounds that had both."], "members": [{"member": "n = 1", "r²SCAN+rVV10": 9.75, "one-shot HSE06": 10.56}, {"member": "n = 2", "note": "The first empty level of the film lies so near the vacuum's that it may be a state of the vacuum.", "r²SCAN+rVV10": 6.61, "one-shot HSE06": 7.42}], "agreement": {"margin": 0.05, "one-shot HSE06 against r²SCAN+rVV10": {"on_each_member's_sign": {"agree": 2, "disagree": 0}, "on_each_pair's_order": {"agree": 1, "disagree": 0}, "mean_difference": 0.81, "mean_absolute_difference_as_percent_of_the_mean_size": 9.9, "mean_absolute_difference_in_changes_between_members_as_percent_of_their_mean_size": 0.0}}}, {"quantity": "the energy of the change from the bare film, against free HF at 0 K, in eV for each (HF taken up)", "methods_and_checks": ["Single points, in VASP unless another code is named, on r²SCAN+rVV10 structures that the learned potential PET-MAD searched, at 0 K with static nuclei. One-shot HSE06 is HSE06's energy and levels on r²SCAN+rVV10's orbitals, without self-consistency. It hasn't been checked against measurements. A search with twice the effort, from another seed, found a lower form, by over 0.02 J/m², in 3 of 34 films with an ending or moved ions that keep their phase. The largest gain was 0.09 J/m², or 8% of their mean surface energy. The records give the forms so found, but a film with no such start may have missed as much."], "members": [{"member": "n = 1", "r²SCAN+rVV10": -2.267, "r²SCAN": -2.197, "PBEsol": -2.007, "LDA": -2.232, "one-shot HSE06": -2.018}, {"member": "n = 2", "note": "The first empty level of the film lies so near the vacuum's that it may be a state of the vacuum.", "r²SCAN+rVV10": -1.794, "r²SCAN": -1.708, "PBEsol": -1.58, "LDA": -1.866, "one-shot HSE06": -1.516}], "agreement": {"margin": 0.03, "all methods": {"on_each_member's_sign": {"agree": 2, "disagree": 0}, "on_each_pair's_order": {"agree": 1, "disagree": 0}}, "r²SCAN against r²SCAN+rVV10": {"on_each_member's_sign": {"agree": 2, "disagree": 0}, "on_each_pair's_order": {"agree": 1, "disagree": 0}, "mean_difference": 0.078, "mean_absolute_difference_as_percent_of_the_mean_size": 3.8, "mean_absolute_difference_in_changes_between_members_as_percent_of_their_mean_size": 3.4}, "PBEsol against r²SCAN+rVV10": {"on_each_member's_sign": {"agree": 2, "disagree": 0}, "on_each_pair's_order": {"agree": 1, "disagree": 0}, "mean_difference": 0.237, "mean_absolute_difference_as_percent_of_the_mean_size": 11.7, "mean_absolute_difference_in_changes_between_members_as_percent_of_their_mean_size": 9.7}, "LDA against r²SCAN+rVV10": {"on_each_member's_sign": {"agree": 2, "disagree": 0}, "on_each_pair's_order": {"agree": 1, "disagree": 0}, "mean_difference": -0.0185, "mean_absolute_difference_as_percent_of_the_mean_size": 2.6, "mean_absolute_difference_in_changes_between_members_as_percent_of_their_mean_size": 22.6}, "one-shot HSE06 against r²SCAN+rVV10": {"on_each_member's_sign": {"agree": 2, "disagree": 0}, "on_each_pair's_order": {"agree": 1, "disagree": 0}, "mean_difference": 0.264, "mean_absolute_difference_as_percent_of_the_mean_size": 13.0, "mean_absolute_difference_in_changes_between_members_as_percent_of_their_mean_size": 6.1}}}, {"quantity": "the mean surface stress, in N/m", "methods_and_checks": ["Single points, in VASP unless another code is named, on r²SCAN+rVV10 structures that the learned potential PET-MAD searched, at 0 K with static nuclei. One-shot HSE06 is HSE06's energy and levels on r²SCAN+rVV10's orbitals, without self-consistency. It hasn't been checked against measurements. A search with twice the effort, from another seed, found a lower form, by over 0.02 J/m², in 3 of 34 films with an ending or moved ions that keep their phase. The largest gain was 0.09 J/m², or 8% of their mean surface energy. The records give the forms so found, but a film with no such start may have missed as much."], "members": [{"member": "n = 1", "r²SCAN+rVV10": -2.55}, {"member": "n = 2", "note": "The first empty level of the film lies so near the vacuum's that it may be a state of the vacuum.", "r²SCAN+rVV10": -0.63}]}]}